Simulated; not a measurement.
{"formula": "AgBiF4", "space_group": "P4/mmm", "property": "point defect", "of": {"defect": "F vacancy"}, "method": {"name": "r²SCAN supercell at one k-point, searched from several starting structures in PBEsol, corrected for its size, and set against HSE06's band edges", "program": "VASP 6.6.1, with our DFT code for the band edges and the permittivity, and pydefect 0.10.1 for the correction", "known_error": "Seven anion vacancies' levels were 0.6 eV from measured ones on average; formation energies were 0.5 eV off for Schottky and Frenkel pairs, nearly all in halides, and a like calculation of neutral oxygen vacancies was 0.8 eV off."}, "notes": ["Charges from +1 to −1 were calculated, in a supercell of 48 atoms whose images lie 9.8 Å apart. There, at one mean-value k-point, away from Γ, VASP relaxed seven defect structures with PBEsol, and then, with r²SCAN, the best at each charge that the defect held. A relaxation stops, often at its first step in the second functional, once it is predicted to gain under 4 meV more in the first or 8 meV in the second, and that gain is counted. One that runs out of steps may have up to 50 meV left. The size correction (after Kumagai and Oba) uses a static permittivity of 9 to 75 by axis.", "In such a compound of Bi, HSE06's gap may be too wide as well as too narrow, and the levels' depths err with it. The edges' error also passes into the formation energies of charged states, and of those with a shallow or localised carrier.", "The remaining notes are on the crystal's structure and ground state.", "r²SCAN puts Cu's and Ag's filled d levels too high, so such a compound's gap is typically 1 to 2 eV too narrow, and can close.", "With spin–orbit coupling a gap in r²SCAN is usually too narrow, so it needn't be nearer the real one than the gap without."], "structure": {"cell": {"a": 3.957, "c": 5.816}, "sites": [["Ag", "1a", 0, 0, 0], ["Bi", "1d", 0.5, 0.5, 0.5], ["F", "4i", 0, 0.5, 0.2734]], "relaxed_in": "r²SCAN", "starting_structure": "a calculated one, made by putting other elements into a structure from the Materials Project or the Crystallography Open Database and relaxing it with the learned potential PET-OMat"}, "values": {"host_band_gap_eV": 3.81, "stable_charges": [1, -1], "transition_levels": [{"charges": "+1/-1", "above_valence_band_eV": 2.96, "below_conduction_band_eV": 0.85}], "formation_energy_with_fermi_level_at_valence_band_top_eV": {"+1": -0.62, "0": 2.71, "-1": 5.29}, "formation_energy_with_fermi_level_in_mid_gap_eV": 1.29, "growth_for_these_energies": {"favours_the_defect": "most", "chemical_potentials_from_elements_at_0_K_eV": {"F": -2.01}, "in_equilibrium_with": ["the phases into which the crystal would decompose, in its place", "solid AgF from our own calculations", "solid Ag₅F₄ from our own calculations"]}, "opposite_growth": {"chemical_potentials_from_elements_at_0_K_eV": {"F": -1.73}, "in_equilibrium_with": ["the phases into which the crystal would decompose, in its place", "solid AgF from our own calculations", "solid Ag₃F₄ (structure by analogy)"], "adds_to_formation_energy_eV": 0.28}, "capture_of_a_carrier": {"charge_before": -1, "captures": "hole", "zero_phonon_line_eV": 2.59, "relaxation_energy_eV": 1.23, "mean_phonon_energy_meV": 30, "huang_rhys_factor": 40.9, "classical_barrier_to_nonradiative_capture_eV": 0.37, "emission_peak_if_radiative_eV": 1.36, "emission_width_at_300_K_eV": 0.63}}, "ground_state": {"method": "r²SCAN", "program": "our DFT code", "energy_above_hull_meV_per_atom": 19, "magnetic_order": "none"}, "notes_on_the_results": {"notes": ["Aligned by the mean electrostatic potential, HSE06's valence-band top lies 1.08 eV below r²SCAN's, and its conduction-band bottom 0.45 eV above r²SCAN's, whose gap is 2.28 eV with the supercell's settings. These values leave out spin–orbit coupling, which narrows the ground state's gap by 0.49 eV. Unless it is said below, a deep level stays put while those edges move, so its depth changes by that edge's shift.", "The level (+1/−1) takes more than one electron at once (negative U), and there the charge 0 lies 0.37 eV higher.", "At a charge of +1, its 2 nearest Bi (at first 2.38 Å away) move about 0.2 Å outwards, its 2 nearest Ag (at first 2.54 Å away) move about 0.1 Å outwards, and its 5 nearest F (at first 2.64 to 2.80 Å away) move by 0.2 to 0.4 Å inwards. At a charge of −1, its 2 nearest Bi (at first 2.38 Å away) move about 0.1 Å inwards, its 2 nearest Ag (at first 2.54 Å away) move about 0.9 Å inwards, and its 5 nearest F (at first 2.64 to 2.80 Å away) move by up to 0.2 Å outwards and 0.1 Å inwards.", "These energies put the crystal 19 meV per atom above its competing phases of other formulas, which is within the functional's error, so it is taken as level with them, which narrows the chemical potentials' range or fixes them.", "At a charge of −1 the defect can capture a hole from the valence-band top, which frees 2.59 eV. The atoms then move, by 7.6 amu^½ Å in mass-weighted distance, and give 1.23 eV to phonons, so the emission peaks at 1.36 eV. Of that relaxation, 0.58 eV is the correction for the cell's size, mostly for the ions' polarisation beyond it. The motion and its forces are only those within the cell. By the forces that set off that motion, the phonons' mean energy is 30 meV, and so the Huang–Rhys factor is 41. That makes the band 0.45 eV wide at half its height in the cold, and 0.63 eV at 300 K. The two states' parabolas cross 0.37 eV up, which is the classical barrier to capture without light. Any error in HSE06's gap passes into these energies. This capture is at the level (0/−1), 2.59 eV above the valence-band top and 1.22 eV below the conduction-band bottom. That isn't among the levels above, since the state at a charge of 0 misses being stable by 0.37 eV where it comes nearest. In that state, with one unpaired electron and 60% of the atoms' spin on two Ag and two Bi, its 2 nearest Bi (at first 2.38 Å away) move about 0.05 Å outwards, its 2 nearest Ag (at first 2.54 Å away) move by 0.4 to 0.8 Å inwards, and its 5 nearest F (at first 2.64 to 2.80 Å away) move by up to 0.1 Å outwards and 0.2 Å inwards. Stiff modes rule the phonons' mean energy, so the Huang–Rhys factor is a lower bound. The hole is taken from its band's edge, though by this method it first traps itself in this crystal, by 1.46 eV, which would lower the zero-phonon line by as much. In our tests in GaN, this method's emission peaks were 0.15 to 0.9 eV too low.", "F₂ is taken as no richer than at 1000 K and 1 bar, and all else is at 0 K. With the Fermi level less than 0.62 eV above the valence-band top its energy is below zero, so it would form until it had pushed the Fermi level back."]}, "run_times": {"this_property": ["Our DFT code, r²SCAN single point, 2 runs (6 atoms): 4 s (96 k-points) and 6 s (392 k-points) on 4 vCPUs (AMD EPYC).", "Our DFT code, HSE06 single point with band energies (6 atoms, 108 k-points, bands at 2 k-points): 16 s on 16 vCPUs (Intel Xeon).", "Our DFT code, r²SCAN single point with band energies (6 atoms, 216 k-points, bands at 4 k-points): 4 s on 4 vCPUs (AMD EPYC).", "Our DFT code, r²SCAN DFPT Γ-point phonons, permittivity and Born charges with their ground state (6 atoms, 150 k-points, further k-points of its own for the field's response): 51 s on 4 vCPUs (Intel Xeon).", "pydefect, finite-size charge corrections, 7 runs: 2 to 3 s each on 4 vCPUs (AMD EPYC), summing to 15 s.", "Its runs, timed or not, include those on the perfect crystal, and any on an element, but not those behind its hull of competing phases."]}}